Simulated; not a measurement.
{"formula": "LiNi2O4", "space_group": "Imma", "property": "band gap", "method": {"name": "HSE06, without phonons or spin–orbit coupling", "program": "dft", "known_error": "In our tests on 44 magnetic insulators of 3d metals, HSE06 missed the measured gap, mostly an edge of absorption, by 0.7 eV on average, and was usually too wide."}, "notes": ["The least direct gap is taken within one spin.", "HSE06's band edges were sought on its k-mesh, at points where the ground state's bands lie at or near their edges, and where its own levels pointed to a narrower gap. So a place that symmetry doesn't fix is usually taken from those bands, and is only rough.", "HSE06 can hold up moments and open a false gap in a compound that is really a metal, as many with one d electron or a mixed valence are.", "Coordinates of k are in the reciprocal axes of the conventional cell.", "The remaining notes are on the crystal's structure and ground state.", "r²SCAN+U can choose the wrong magnetic order, or give one to a crystal that really has none."], "values": {"band_gap_eV": 1.81, "gap_type": "indirect", "valence_top_at": "Γ", "conduction_bottom_at": "zone-boundary point k = (0, 0, 1)", "least_direct_gap_eV": 2.43, "least_direct_gap_at": "near k = (0.41, 0.36, 0.42)", "sizes_of_the_largest_moments_within_atomic_spheres_μB": {"Ni": 0.86}}, "structure": {"cell": {"a": 5.569, "b": 5.575, "c": 8.325}, "sites": [["Li", "4e", 0, 0.25, 0.6379], ["Ni", "4a", 0, 0, 0], ["Ni", "4c", 0.25, 0.25, 0.25], ["O", "8h", 0, 0.0256, 0.2238], ["O", "8i", 0.2223, 0.25, 0.0009]], "relaxed_in": "r²SCAN+U (U = 2.4 eV on Ni)", "starting_structure": "a calculated one from the Materials Project"}, "ground_state": {"method": "r²SCAN+U", "program": "dft", "energy_above_hull_meV_per_atom": 0, "band_gap_eV": 0.45, "magnetic_order": "ferromagnetic"}, "notes_on_the_results": {"notes": ["Both edges belong to the majority spin."]}, "run_times": {"this_property": ["HSE06 single point with band energies (14 atoms, 48 k-points, bands at 6 k-points, spin-polarised): 25 s on 16 vCPUs (AMD EPYC)."]}}